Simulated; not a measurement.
{"formula": "ScOF", "space_group": "P2_1/c", "property": "spin–orbit splittings at the band edges", "method": {"name": "r²SCAN with spin–orbit coupling", "program": "dft", "known_error": "In our tests on 11 semiconductors with no atom heavier than tellurium, r²SCAN's split-off energies were typically 5% under the measured ones (in Carrier and Wei, arXiv:cond-mat/0403409), while its gaps are usually too narrow, and its spin splittings have had only one test against measurement (Sakano et al., arXiv:1205.3005)."}, "notes": ["The bands, and so the gap, were made self-consistent with spin–orbit coupling, with no atom moved.", "The crystal has an inversion, which with time reversal keeps every level twofold, so no band's spins are split.", "Coordinates of k are in the reciprocal axes of the conventional cell.", "The remaining notes are on the crystal's structure and ground state.", "The gap in r²SCAN is typically 20 to 30% too narrow, by our tests."], "structure": {"cell": {"a": 5.267, "b": 4.924, "c": 5.694, "beta": 91.53}, "sites": [["Sc", "4e", 0.2168, 0.0095, 0.3249], ["O", "4e", 0.0784, 0.2278, 0.5948], ["F", "4e", 0.4266, 0.7225, 0.1176]], "relaxed_in": "r²SCAN", "starting_structure": "a calculated one from the Materials Project"}, "values": {"r²SCAN_gap_without_the_coupling_eV": 5.2, "r²SCAN_gap_with_the_coupling_eV": 5.2, "valence_top_at": "near k = (0, 0.29, 0)", "conduction_bottom_at": "near k = (0.4, 0.17, −0.15)", "valence_spin_splitting_meV": 0, "valence_spin_splitting_coefficient_α_eV_Å": 0, "conduction_spin_splitting_meV": 0, "conduction_spin_splitting_coefficient_α_eV_Å": 0}, "ground_state": {"method": "r²SCAN", "program": "dft", "energy_above_hull_meV_per_atom": 70, "magnetic_order": "none"}, "notes_on_the_results": {"notes": ["Without the coupling, neither edge is a threefold level that lies clear of the other bands, so no split-off energy is given.", "The remaining notes are on the crystal's structure and ground state.", "The crystal lies 70 meV per atom above another structure of this formula, one from the Materials Project in space group P2_1/c too but with its atoms arranged differently."]}, "run_times": {"this_property": ["r²SCAN+SOC single point with band energies (12 atoms, 72 k-points, with a search for the band edges over many further k-points): 10 s on 16 vCPUs (AMD EPYC)."]}}